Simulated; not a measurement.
{"formula": "SrAg2GeSe2S2", "space_group": "C2", "property": "band gap", "method": {"name": "HSE06, without phonons or spin–orbit coupling, but for the values that name the coupling", "program": "dft", "known_error": "In our tests on 80 compounds of Cu or Ag, HSE06 missed the measured gap by 0.35 eV on average, and was usually too narrow."}, "notes": ["Coordinates of k are in the reciprocal axes of the conventional cell."], "structure": {"cell": {"a": 10.447, "b": 7.096, "c": 6.952, "beta": 131.37}, "sites": [["Ag", "4c", 0.1927, 0, 0.207], ["Sr", "2a", 0, 0.4992, 0], ["Ge", "2b", 0, 0.0142, 0.5], ["Se", "4c", 0.1662, 0.8131, 0.8604], ["S", "4c", 0.1661, 0.1918, 0.4793]], "relaxed_in": "r²SCAN", "starting_structure": "a calculated one from the Open Quantum Materials Database"}, "values": {"band_gap_eV": 1.07, "gap_type": "indirect", "valence_top_at": "zone-boundary point k = (1, 0, 0)", "conduction_bottom_at": "Γ", "least_direct_gap_eV": 1.23, "least_direct_gap_at": "zone-boundary point k = (1, 0, 0)", "band_gap_with_spin_orbit_eV": 1.07}, "ground_state": {"method": "r²SCAN", "program": "dft", "energy_above_hull_meV_per_atom": 8, "band_gap_eV": 0.57, "magnetic_order": "none"}, "notes_on_the_results": {"notes": ["Spin–orbit coupling doesn't change the gap in r²SCAN on this structure, and so is taken not to change HSE06's."]}, "run_times": {"this_property": ["HSE06 single point with band energies (8 atoms, 100 k-points, bands at 2 k-points): 38 s on 16 vCPUs (AMD EPYC).", "HSE06 single point (8 atoms, 100 k-points): 28 s on 16 vCPUs (AMD EPYC).", "r²SCAN+SOC single point with band energies (8 atoms, 72 k-points, with a search for the band edges over many further k-points): 38 s on 16 vCPUs (AMD EPYC).", "Together these used 28 vCPU-minutes.", "Of these, the runs added for a study of the band edges with spin–orbit coupling (methods run: r²SCAN+SOC) used 10 vCPU-minutes.", "A calculation may also rest on runs that weren't added for it."]}}